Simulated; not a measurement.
{"step": "CH3C(C)O* → CH3CO* + C*", "face": "Co(0001)", "about": "Part of a network of reactions for the thermal atomic layer deposition of Co on itself. The slab was cut from the crystal at rev-vdW-DF2's lattice (a = 2.478, c = 4.003 Å), and is 6.0 Å thick, with its lowest 50% of atoms held. It's a magnet in rev-vdW-DF2, with up to 1.7 μB on an atom, and the learned potentials that proposed its structures take no spin. In rev-vdW-DF2's tests of this slab with Cl, CO and an adatom, a finer k-mesh than the energies' moved an energy of adsorption by up to 0.02 eV (1.2%), a wider cell (where the site was the same) by 0.01 eV (0.7%), and more held layers by 0.02 eV (0.9%), where the percentages are of those energies' mean size. r²SCAN+rVV10 makes the clean slab a stronger magnet than rev-vdW-DF2 does (1.80 μB an atom against 1.67), and can stand apart on it: counted from CH₄ and H₂, it puts a C atom 0.67 eV higher, against at most 0.13 on the pure metals without spin.", "method": "Plane-wave PAW DFT in our DFT code. rev-vdW-DF2 made the structures and vibrations, from starts that learned potentials proposed, and r²SCAN+rVV10, optB88-vdW and RPBE are single points on those structures. optB88-vdW is close kin to rev-vdW-DF2, so their agreement shows little, and RPBE has no dispersion, so it binds large fragments too weakly. A star marks what is adsorbed. Each fragment is alone in its cell on a clean face, where a film that grows is crowded and rough. Energies are electronic, with no zero-point energy unless they say so. The slab is Co64, with its lowest 32 atoms held, in a cell of 0.85 nm² by 22.5 Å, with a dipole correction. Its k-mesh is 2×2 shifted for structures and 3×3 shifted for energies, which are extrapolated from a Gaussian smearing of 0.2 eV. Each energy had a search for lower electronic states. rev-vdW-DF2's also tested for a magnet, and the other methods have spin only where it found one. Wavenumbers are with the slab held still, so by the reduced mass the stretch of a bond to one of its atoms is too low, by up to about half where that atom is much the lighter. Reactants and products are each at their lowest found, and apart, from runs that aren't among those timed here. Atoms count as bonded within 1.22 times the sum of their covalent radii plus 0.1 Å, and hollows of different stacking aren't told apart.", "search": "The learned potential PET-MAD began 18 scans and 40 guesses with the bonds half made, and refined the lowest, which it also tried at 24 other places. Another learned potential climbed from 32 copies of the lowest tops. DFT tried 3 of the lowest paths, and a lower one may exist. Moves between sites and conformers are taken to be faster than the step. One calculator jumped between all these structures, which is the likely cause of any warning on its trajectory's energy.", "known_errors": ["Against 15 barriers of small molecules on Ru, Rh, Ir and NiAl, derived from measurements (three are those of functionals that match molecular beams, one of them RPBE), the mean absolute error was 0.41 eV (46% of the mean size) in rev-vdW-DF2, 0.50 (55%) in r²SCAN+rVV10, 0.35 (39%) in optB88-vdW and 0.16 (18%) in RPBE. On average rev-vdW-DF2 put the 7 from the gas 0.56 eV (77%) too low, the 5 splittings on the surface 0.29 eV (31%) too low and the 3 recombinations 0.28 eV (22%) too high. In rev-vdW-DF2, 29 differences between them of over 0.2 eV (0.87 on average) were 58% off, and 86% had the right sign. So rev-vdW-DF2 missed our pass mark (0.2 eV and 25%, with differences under 50% off and 85% right in sign). RPBE met it. Trends between faces are barely tested. No measured case had a halogen, a precursor or a large ligand, or was on Mo or a silicide.", "A random 162 steps were searched again on PET-MAD alone, about three times as hard and from another seed. In rev-vdW-DF2 its top was over 0.1 eV lower (about 14% of a typical barrier) in 24, and that much higher in 11. Only 10 of the lower ones were converged saddles that lead to the products, and those were at most 0.5 eV lower.", "As a test of the program alone, VASP made r²SCAN+rVV10 single points on the same structures for 1099 steps of smaller fragments without spin. Its barriers differed from our DFT code's by a mean 0.004 eV (0.6% of their mean size), and by at most 0.03."], "outcome": "The top is a saddle that was converged on DFT's forces, with a negative curvature along its mode. DFT relaxations from its two sides gave the structures before and after it. Those could stop at 0.05 eV/Å, so either may be a shelf and no true minimum.", "top_above_the_reactants_eV": {"rev-vdW-DF2": 0.78, "r²SCAN+rVV10": 1.06, "optB88-vdW": 0.81, "RPBE": 0.94, "range": "0.28 eV, 31% of their mean size (0.28 eV without RPBE)"}, "reaction_energy_eV": {"rev-vdW-DF2": 0.34, "r²SCAN+rVV10": 0.58, "optB88-vdW": 0.38, "RPBE": 0.59, "range": "0.25 eV, 53% of their mean size (0.24 eV without RPBE)", "signs": "agree"}, "rates": {"about": "By transition-state theory, at kT/h over the highest in free energy of the top and the two sides, with no tunnelling, diffusion or count of equivalent paths. Where two fragments meet, a constant is per site, and is to be multiplied by both coverages. The adsorbate's atoms vibrate harmonically on a rigid slab, with imaginary modes and those under 50 cm⁻¹ raised to that, which understates the entropy of what is loosely bound.", "°C": [200, 300, 400], "forward": {"rev-vdW-DF2_zero_point_change_to_the_top_eV": -0.05, "rev-vdW-DF2_prefactor_over_the_top_at_300_°C_per_s": "2.9e+12", "log10_rate_constant_per_s": {"rev-vdW-DF2": [4.6, 6.0, 7.0], "r²SCAN+rVV10": [1.6, 3.5, 4.9], "optB88-vdW": [4.3, 5.8, 6.8], "RPBE": [2.9, 4.6, 5.8], "range": [3.0, 2.5, 2.1], "range_without_RPBE": [3.0, 2.5, 2.1]}}, "backward": {"rev-vdW-DF2_zero_point_change_to_the_top_eV": 0.0, "rev-vdW-DF2_prefactor_over_the_top_at_300_°C_per_s": "3.9e+12", "log10_rate_constant_per_s": {"rev-vdW-DF2": [7.9, 8.7, 9.3], "r²SCAN+rVV10": [7.4, 8.3, 9.0], "optB88-vdW": [8.0, 8.8, 9.4], "RPBE": [8.8, 9.5, 10.0], "range": [1.4, 1.2, 1.0], "range_without_RPBE": [0.6, 0.5, 0.4]}}}, "in_rev-vdW-DF2": {"apart": {"CH3C(C)O*": "C to 3 Co; C to 1 Co; O to 1 Co", "CH3CO*": "C to 2 Co; O to 2 Co", "C*": "C to 3 Co"}, "along_the_path": {"before": {"eV_against_the_top_on_the_structures_mesh": -0.79, "parting_C1–C2_Å": 1.43, "bonded": "C to 3 Co; C to 1 Co; O to 1 Co"}, "top": {"eV_against_the_top_on_the_structures_mesh": 0.0, "parting_C1–C2_Å": 1.98, "bonded": "C to 3 Co; C to 1 Co; O to 1 Co"}, "after": {"eV_against_the_top_on_the_structures_mesh": -0.41, "parting_C1–C2_Å": 2.72, "bonded": "C to 3 Co; C to 2 Co; O to 2 Co"}}, "at_the_top": {"bonds_to_the_slab_Å": {"C1–Co(s)": [1.79, 1.79, 1.83], "C2–Co(s)": [1.91], "O7–Co(s)": [2.0]}, "own_bonds_Å": {"C2–C3": 1.5, "C3–H4": 1.1, "C3–H5": 1.1, "C3–H6": 1.1, "C2–O7": 1.27}, "bader_charge_e": -0.88, "bader_charges_e": {"C1": -0.6, "C2": 0.67, "C3": 0.03, "H4": 0.04, "H5": 0.03, "H6": 0.04, "O7": -1.08}, "work_function_eV": {"clean": 5.21, "with_it": 4.8}, "d_band_centre_of_the_bonded_atoms_when_clean_eV": -1.39, "moment_of_the_cell_μB": {"clean": 106.89, "with_it": 103.86}, "largest_move_of_a_slab_atom_Å": 0.11, "wavenumbers_cm-1": "298i 122 127 150 192 272 323 468 503 549 577 929 956 1059 1326 1359 1406 1409 2931 2994 3050", "structure_Å": "C1 0.00 0.00 1.06; C2 0.56 1.71 1.87; C3 -0.27 2.04 3.07; H4 0.15 1.54 3.96; H5 -1.32 1.75 2.93; H6 -0.22 3.13 3.24; O7 1.83 1.78 1.96; Co(s) -1.32 -0.70 0.06; Co(s) -0.05 1.54 0.07; Co(s) 1.26 -0.74 0.01; Co(s) 2.49 1.48 0.10"}}, "run_times": ["a search for a fragment's poses with the learned potential PET-MAD (71 atoms): 489 s on 16 vCPUs (AMD EPYC).", "a search for a step's saddles with the learned potential PET-MAD (71 atoms): 1,151 s on 16 vCPUs (Intel Xeon).", "rev-vdW-DF2 search for a saddle and its ends in our DFT code, with the learned potential PET-MAD choosing the steps, 2 runs (71 atoms): 551 to 1,253 s each on 16 vCPUs (AMD EPYC, Intel Xeon).", "rev-vdW-DF2 relaxation of a slab in our DFT code (64 atoms): 82 s on 16 vCPUs (Intel Xeon).", "rev-vdW-DF2 single point on a slab in our DFT code, with a search for lower electronic states, 3 runs (64 to 71 atoms): 138 to 294 s each on 16 vCPUs (AMD EPYC, Intel Xeon).", "r²SCAN+rVV10 single point on a slab in our DFT code, with a search for lower electronic states, 2 runs (64 to 71 atoms): 241 to 303 s each on 16 vCPUs (AMD EPYC).", "optB88-vdW single point on a slab in our DFT code, with a search for lower electronic states, 2 runs (64 to 71 atoms): 272 to 277 s each on 16 vCPUs (AMD EPYC, Intel Xeon).", "RPBE single point on a slab in our DFT code, with a search for lower electronic states, 2 runs (64 to 71 atoms): 124 to 234 s each on 16 vCPUs (AMD EPYC).", "searches for saddles and their ends with a learned potential, and not DFT (71 atoms): 24 s on one shared H100.", "rev-vdW-DF2 force constants of an adsorbate by finite differences in our DFT code, 2 runs (71 atoms): 331 to 1,426 s each on 16 vCPUs (AMD EPYC, Intel Xeon)."]}